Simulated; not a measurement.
{"formula": "Rb2Li2SiO4", "space_group": "P-1", "property": "point defect", "of": {"defect": "Al on Si's site"}, "method": {"name": "HSE06 supercell at one k-point, with the atoms held where r²SCAN left them after a search in PBEsol, and corrected for its size", "program": "VASP 6.6.1, with our DFT code for the band gap and the permittivities, and pydefect 0.10.1 for the correction"}, "notes": ["Charges from +1 to −1 were calculated, in a supercell of 72 atoms whose images lie 10.3 Å apart. There, at one mean-value k-point, away from Γ, VASP relaxed nine defect structures with PBEsol, and then, with r²SCAN, the best at each charge that the defect held. A relaxation stops, often at its first step in the second functional, once it is predicted to gain under 4 meV more in the first or 8 meV in the second, and that gain is counted. One that runs out of steps may have up to 50 meV left. The size correction (after Kumagai and Oba) uses a static permittivity of 7.0 to 9.9 by axis.", "This Al has no valence electron left to give once the defect's charge is −1, so at +1 the further holes are on the host's atoms. Only the nearest neighbours are listed, so longer bonds may be left out.", "The remaining notes are on the crystal's structure and ground state.", "The gap in r²SCAN is typically 20 to 30% too narrow, by our tests."], "caution": "Some of these results are doubtful; see the notes after them.", "structure": {"cell": {"a": 5.458, "b": 5.634, "c": 8.672, "alpha": 83.65, "beta": 74.92, "gamma": 85.94}, "sites": [["Rb", "2i", 0.025, 0.1521, 0.2651], ["Rb", "2i", 0.2911, 0.7256, 0.0205], ["Li", "2i", 0.1971, 0.593, 0.4197], ["Li", "2i", 0.4287, 0.1857, 0.4387], ["Si", "2i", 0.3535, 0.3137, 0.72], ["O", "2i", 0.1398, 0.3581, 0.6128], ["O", "2i", 0.2298, 0.2057, 0.9023], ["O", "2i", 0.4196, 0.8663, 0.3807], ["O", "2i", 0.4994, 0.5598, 0.7191]], "relaxed_in": "r²SCAN", "starting_structure": "a calculated one from the Materials Project"}, "values": {"host_band_gap_eV": 5.73, "stable_charges": [1, 0, -1], "transition_levels": [{"charges": "+1/0", "above_valence_band_eV": 0.5, "below_conduction_band_eV": 5.23}, {"charges": "0/-1", "above_valence_band_eV": 1.35, "below_conduction_band_eV": 4.38}]}, "ground_state": {"method": "r²SCAN", "program": "our DFT code", "energy_above_hull_meV_per_atom": 0, "magnetic_order": "none"}, "notes_on_the_results": {"notes": ["VASP then ran HSE06 on three of the defect's structures and on the perfect cell, with the atoms held. Those are the states that were stable in r²SCAN or might become so, and the hybrid hasn't tested any other charge. The valence-band top is the perfect cell's highest level, moved by r²SCAN's step from its k-point to the true top, and the gap of 5.7 eV is HSE06's by our DFT code.", "As the Fermi level rises through the gap, the defect's charge goes from +1 to 0, then −1. (+1/0) lies 0.50 eV above the valence-band top and 5.23 eV below the conduction-band bottom. (0/−1) lies 1.35 eV above the valence-band top and 4.38 eV below the conduction-band bottom.", "Counting from the valence-band top, the study from r²SCAN's energies, in the same gap, has (+1/0) at 0.15 eV; (0/−1) at 1.52 eV.", "At a charge of −1, it has 4 O at 1.74 to 1.80 Å, where Si had 4 O at 1.62 to 1.67 Å. At a charge of 0, with one unpaired electron and 90% of the atoms' spin on two O, it has 4 O at 1.76 Å, where Si had 4 O at 1.62 to 1.67 Å. At a charge of +1, it has 4 O at 1.68 to 1.81 Å, where Si had 4 O at 1.62 to 1.67 Å, and lies 0.4 Å off the site, and one O atom has moved 1.0 Å off its site, and two O have formed a bond of 1.56 Å.", "At a charge of 0, HSE06 leaves a force of 0.9 eV/Å, net of any in the perfect cell, on an atom, so that state might gain up to some tenths of an eV by relaxing.", "In the study in r²SCAN, the last hole at a charge of +1 is bound hardly more deeply, if at all, than one that traps itself in the perfect crystal, which gains 0.89 eV with its self-interaction avoided. So it may belong or pass to the host, and that charge may not be stable. HSE06 often makes so wide a gap too narrow, by a few tenths of an eV or, in the widest, by over 2 eV, so levels may lie further from one edge or both than is given, and one just inside the true gap may be missed."], "on_the_method": {"known_error": "Only two deep acceptors' levels were checked, which were 0.06 and 0.13 eV deeper than measured."}}, "run_times": {"this_property": ["Our DFT code, r²SCAN single point (18 atoms, 36 k-points): 9 s on 4 vCPUs (Intel Xeon).", "Our DFT code, HSE06 single point with band energies (18 atoms, 24 k-points, bands at 1 k-point): 49 s on 16 vCPUs (AMD EPYC).", "Our DFT code, r²SCAN single point with band energies (18 atoms, 84 k-points, bands at 4 k-points): 8 s on 16 vCPUs (Intel Xeon).", "Our DFT code, r²SCAN DFPT Γ-point phonons, permittivity and Born charges with their ground state (18 atoms, 36 k-points, further k-points of its own for the field's response): 1.7 min on 4 vCPUs (Intel Xeon 6975P-C).", "pydefect, finite-size charge corrections, 10 runs: 2 to 3 s each on 4 vCPUs, summing to 22 s.", "Its runs, timed or not, include those on the perfect crystal, and the semilocal search for the defect's structures."]}}